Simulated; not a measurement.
{"formula": "CuAlS2", "space_group": "I-42d", "property": "self-trapping of a carrier as a small polaron", "of": {"carrier": "electron"}, "method": {"name": "r²SCAN supercell at one k-point, searched from several distortions in PBEsol, with the carrier's self-interaction avoided by taking its energy from an orbital of the distorted, neutral cell and its forces from a run with a twentieth of it, and corrected for the cell's size", "program": "VASP 6.6.1, with our DFT code for the permittivities, and pydefect 0.10.1 for the correction", "known_error": "In 34 cases in oxides and halides, of which only three were free holes, it agreed with measurement on whether a carrier traps itself."}, "notes": ["A starting distortion around a single atom was calculated for Cu and Al, and for no other element.", "The remaining notes are on the crystal's structure and ground state.", "r²SCAN puts Cu's and Ag's filled d levels too high, so such a compound's gap is typically 0.6 to 1.1 eV too narrow, and can close."], "values": {"trapping_energy_eV": 0.0}, "structure": {"cell": {"a": 5.294, "c": 10.478}, "sites": [["Cu", "4a", 0, 0, 0], ["Al", "4b", 0, 0, 0.5], ["S", "8d", 0.2568, 0.25, 0.125]], "relaxed_in": "r²SCAN", "starting_structure": "a measured one from the Crystallography Open Database"}, "ground_state": {"method": "r²SCAN", "program": "our DFT code", "energy_above_hull_meV_per_atom": 0, "magnetic_order": "none"}, "notes_on_the_results": {"notes": ["The supercell has 48 atoms, and its images lie 9.9 Å apart. In that cell, at one mean-value k-point, away from Γ, VASP relaxed three starting distortions with PBEsol, in which none bound the electron, and then the likeliest that hadn't stayed localised with r²SCAN. In r²SCAN, at that k-point, the undistorted cell's lowest empty orbital is 57% on Cu, 24% on S and 19% on Al, counting only what lies within spheres about the atoms, which would miss much of it if it is s-like.", "No self-trapped electron was found. Held on and around one S (one with 2 Al and 2 Cu neighbours), it costs 0.5 eV more than a free one in PBEsol. From the likeliest other starting structure it spread too far to count as localised in both functionals, even when the forces that it exerts on the atoms were artificially increased. So the trapping energy is given as 0. A large polaron, wider than the cell, isn't ruled out."]}, "run_times": {"this_property": ["Our DFT code, r²SCAN single point (8 atoms, 75 k-points): 2 s on 4 vCPUs (AMD EPYC).", "Our DFT code, r²SCAN DFPT Γ-point phonons, permittivity and Born charges with their ground state (8 atoms, 5×5×5 k-mesh, 6×6×6 k-mesh for the field's response in a reduced basis): 66 s on 16 vCPUs (AMD EPYC).", "pydefect, finite-size charge corrections: 3 s on 4 vCPUs (Intel Xeon)."]}}